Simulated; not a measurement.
{"formula": "CaNi2Al2", "space_group": "P4/nmm", "property": "optical response and colour of a metal", "method": {"name": "r²SCAN", "program": "dft", "known_error": "In our tests on 21 metals, its reflectance near 633 nm missed the measured one by 4 percentage points in the median, but by 19 to 28 in copper, TiN and AuAl₂, and in an earlier test by 38 in VN."}, "notes": ["The spectrum is that of independent particles, without local fields or spin–orbit coupling. The free electrons' damping isn't calculated, but taken as 0.1 eV. The transitions between bands are smeared by 0.1 eV, and their lifetimes, which would smooth peaks and dips, are left out.", "A reflectance is a flat surface's at normal incidence, and the colour is that of its mirror reflection in daylight. They and ε are means over polarisations. The film is free-standing and has that mean ε, and the sunlight is AM1.5G. The sphere is far smaller than the wavelength, and a value for a range is a mean over photon energy. The dip is the lowest clear local minimum from 390 to 750 nm, and its place is only rough.", "The lowest plasmon is taken as the first energy at which ε₁ rises through zero with an ε₂ under 2, or under 5 if that zero is sharp. The strongest peak of energy loss can lie far higher. Over 8 eV ε₁ often grazes zero, so the plasmon can be many eV wide, and another zero could have counted. Its energy hasn't been tested against measurement."], "values": {"unscreened_plasma_energy_of_free_electrons_eV": 4.87, "least_unscreened_plasma_energy_over_polarisations_eV": 3.87, "polarisation_of_plasmon_and_onset": "across c", "lowest_plasmon_eV": 13.75, "interband_onset_eV": null, "reflectance_percent": {"450 nm": 56, "550 nm": 65, "633 nm": 65, "650 nm": 64}, "permittivity_at_633_nm": {"ε1": -9.6, "ε2": 16}, "dip_in_reflectance": {"wavelength_nm": 670, "reflectance_percent": 63}, "interband_ε2": {"0.5 eV": 107, "0.75 eV": 60, "1 eV": 37, "1.25 eV": 22, "1.5 eV": 14, "2 eV": 15, "3 eV": 7.8, "5 eV": 4.6}, "plasmonic_quality_−ε1/ε2_at_633_nm": 0.59, "colour_CIELAB": {"L*": 84, "a*": -1, "b*": 7, "C*": 7}, "sunlight_absorbed_by_an_opaque_piece_percent": 30, "daylight_through_a_10_nm_film_percent": 32, "width_of_hyperbolic_range_eV": 0.0, "absorption_of_a_small_sphere_in_water_um2_per_um3": {"400 to 700 nm": 24, "700 to 1350 nm": 4.8}, "mean_interband_ε2_from_800_to_2500_nm": 43}, "structure": {"origin_choice": 2, "cell": {"a": 4.173, "c": 9.577}, "sites": [["Ca", "2c", 0.25, 0.25, 0.2406], ["Ni", "2a", 0.75, 0.25, 0], ["Ni", "2c", 0.25, 0.25, 0.6305], ["Al", "2b", 0.75, 0.25, 0.5], ["Al", "2c", 0.25, 0.25, 0.8825]], "relaxed_in": "r²SCAN", "starting_structure": "a calculated one from the Alexandria database"}, "ground_state": {"method": "r²SCAN", "program": "dft", "energy_above_hull_meV_per_atom": 128, "magnetic_order": "none"}, "notes_on_the_results": {"notes": ["The free electrons' plasma energy is 4.87 eV (5.3 across c and 3.9 along c). The plasmon is given for light polarised across c, where the crystal conducts best. That polarisation's ε₁ first rises through zero at 6.02 eV, but with an ε₂ of 4.3 that is too damped to count as a plasmon. With such a loss a zero counts only if its width is under a fifth of its energy, and this one's width is more than that energy. The lowest zero that is sharp, or has little loss, is the plasmon at 13.75 eV.", "Up to 8 eV, the mean ε₂ of the transitions between bands has a local peak of 4.6 at 6.4 eV. For light polarised across c, the ε₂ of the transitions between bands is already over 1 at 0.3 eV, the lowest energy that is looked at, so no onset is given. A clear window, in which it stays under 1 just above the plasmon, is looked for only where the plasmon lies under 5 eV.", "At 633 nm, by axis, ε is −7.7 + 18i across c and −13 + 13i along c. Depending on the polarisation, it reflects 62% across c and 72% along c, a contrast of 10 points.", "The absorption of a small sphere of it in water has no strong, clear peak between 0.5 and 5 eV, but rises to 91 μm² per μm³ by 5 eV. The sphere's plasmon needs ε₁ near −3.5 and a small ε₂.", "From 6.03 eV to 6.18 eV, ε₁ is negative for one polarisation and positive for another. But to count as hyperbolic it has to be larger in size than ε₂ in both, and no such range is 0.05 eV wide. Within that stretch it comes nearest at 6.12 eV, where ε is 0.08 + 4.5i across c and −0.69 + 4.1i along c."]}, "run_times": {"this_property": ["r²SCAN single point with independent-particle optics (10 atoms, 384 k-points, 192-point k-mesh for the optics, 136 bands, k·p interpolation between the k-points): 91 s on 4 vCPUs (Intel Xeon)."]}}